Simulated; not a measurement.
{"formula": "MgZnSe2", "space_group": "Pmn2_1", "property": "point defect", "of": {"defect": "interstitial H"}, "method": {"name": "r²SCAN+rVV10 supercell at one k-point, searched from several starting structures in PBEsol, corrected for its size, and set against HSE06's band edges", "program": "VASP 6.6.1, with our DFT code for the band edges and the permittivity, and pydefect 0.10.1 for the correction", "known_error": "Hydrogen's levels were 0.07 eV from measured ones on average in eight semiconductors, though in wide gaps it came out deep where a shallow state is also seen; formation energies were 0.5 eV off for Schottky and Frenkel pairs, nearly all in halides, and a like calculation of neutral oxygen vacancies was 0.8 eV off."}, "notes": ["Charges from +1 to −1 were calculated, in a supercell of 48 atoms whose images lie 9.8 Å apart. There, at one mean-value k-point, away from Γ, VASP relaxed twelve defect structures with PBEsol, and then, with r²SCAN+rVV10, the best at each charge that the defect held. A relaxation stops, often at its first step in the second functional, once it is predicted to gain under 4 meV more in the first or 8 meV in the second, and that gain is counted. One that runs out of steps may have up to 50 meV left. The size correction (after Kumagai and Oba) uses a static permittivity of 7.6 to 8.2 by axis.", "H₂ is taken as no richer than at 1000 K and 1 bar, and all else is at 0 K.", "Only its likeliest places were calculated, so a lower one may have been missed. Only the nearest neighbours are listed, so longer bonds may be left out. HSE06 often makes so wide a gap too narrow, by a few tenths of an eV or, in the widest, by over 2 eV, so levels may lie further from one edge or both than is given, and one just inside the true gap may be missed. The edges' error also passes into the formation energies of charged states, and of those with a shallow or localised carrier.", "The remaining notes are on the crystal's structure and ground state.", "The gap in r²SCAN+rVV10 is typically 20 to 30% too narrow, by our tests."], "caution": "Some of these results are doubtful; see the notes after them.", "values": {"host_band_gap_eV": 3.01, "stable_charges": [1, -1], "transition_levels": [{"charges": "+1/-1", "above_valence_band_eV": 1.61, "below_conduction_band_eV": 1.4}], "formation_energy_with_fermi_level_at_valence_band_top_eV": {"+1": 0.57, "0": 2.71, "-1": 3.79}, "formation_energy_with_fermi_level_in_mid_gap_eV": 2.08, "growth_for_these_energies": {"favours_the_defect": "most", "chemical_potentials_from_elements_at_0_K_eV": {"H": -0.71}, "in_equilibrium_with": ["H₂ gas at 1000 K and 1 bar"]}}, "structure": {"cell": {"a": 4.079, "b": 7.131, "c": 6.657}, "sites": [["Mg", "2a", 0, 0.0864, 0], ["Zn", "2a", 0, 0.4209, 0.499], ["Se", "2a", 0, 0.0958, 0.6168], ["Se", "2a", 0, 0.4262, 0.129]], "relaxed_in": "r²SCAN+rVV10", "starting_structure": "a calculated one from the Alexandria database"}, "ground_state": {"method": "r²SCAN+rVV10", "program": "our DFT code", "energy_above_hull_meV_per_atom": 27, "magnetic_order": "none"}, "notes_on_the_results": {"notes": ["Aligned by the mean electrostatic potential, HSE06's valence-band top lies 0.34 eV below r²SCAN+rVV10's, and its conduction-band bottom 0.18 eV above r²SCAN+rVV10's, whose gap is 2.50 eV with the supercell's settings. Unless it is said below, a deep level stays put while those edges move, so its depth changes by that edge's shift.", "The level (+1/−1) takes more than one electron at once (negative U), and there the charge 0 lies 0.53 eV higher.", "At a charge of +1, it has 1 Se at 1.48 Å. At a charge of −1, it has 1 Zn at 1.72 Å and 2 Mg at 2.05 Å, and one Zn atom has moved 0.8 Å towards it.", "Another form of this crystal is 3 meV per atom lower, so this one may be unstable to a distortion that this supercell can't hold."]}, "run_times": {"this_property": ["Our DFT code, r²SCAN single point, 2 runs (8 atoms): 9 s (54 k-points) and 15 s (192 k-points) on 4 vCPUs (AMD EPYC).", "Our DFT code, r²SCAN single point with band energies, 3 runs (8 atoms): from 8 s (54 k-points, bands at 4 k-points) to 15 s (108 k-points, bands at 4 k-points) on 4 vCPUs (AMD EPYC), summing to 37 s.", "Our DFT code, HSE06 single point (8 atoms, 54 k-points): 28 s on 16 vCPUs (AMD EPYC).", "Our DFT code, r²SCAN DFPT Γ-point phonons, permittivity and Born charges with their ground state (8 atoms, 90 k-points, further k-points of its own for the field's response): 63 s on 16 vCPUs (AMD EPYC).", "pydefect, finite-size charge corrections, 12 runs: 2 to 3 s each on 4 vCPUs (AMD EPYC), summing to 25 s.", "Its runs, timed or not, include those on the perfect crystal, and any on an element, but not those behind its hull of competing phases."]}}